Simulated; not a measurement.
{"formula": "KSF5", "space_group": "Pnma", "property": "relaxed structure and formation energy", "method": {"name": "r²SCAN", "program": "dft", "known_error": "On oxides and halides in our tests, it missed measured formation enthalpies by 0.07 eV per atom and volumes by 1% on average. Its competing phases and elements may have used any of our builds. Put on one zero, their energies agreed within 0.13 meV per atom in nine of ten, but about one magnetic run in fifty ended in another state."}, "notes": ["A learned potential took the relaxation's first steps, and DFT finished it. No distortion of lower symmetry was looked for, except any that an order of spins or orbitals brings, so the crystal may be unstable against one.", "The hull is built from a list of measured and predicted phases of these elements, in the same method. Most of those were relaxed by a learned potential and then loosely by DFT, which in a few left the potential's cell as it was.", "A label such as F1 counts that element's sites, in the structure's order.", "The formation energy is relative to bcc K, orthorhombic S₈ and F₂ molecules.", "The gap of a halide in r²SCAN is typically 25 to 35% too narrow, by our tests."], "values": {"formation_energy_eV_per_atom": -2.129, "energy_above_hull_meV_per_atom": 0, "cohesive_energy_eV_per_atom": 3.3, "band_gap_eV": 5.39, "gap_is_direct": true, "least_direct_gap_eV": 5.39, "density_g_per_cm3": 2.64, "volume_Å3_per_atom": 14.92, "magnetic_order": "none", "dimensions_of_bonding": 3, "is_polar": false, "nearest_neighbours_Å": {"S–F": 1.6, "K–F": 2.77}, "neighbours": {"K": "13 F at 2.77 to 3.36 Å", "S": "5 F (1 at 1.60, 2 at 1.74 and 2 at 1.77 Å)", "F1": "1 S at 1.60 Å and 2 K at 3.11 Å", "F2": "1 S at 1.77 Å and 3 K (1 at 2.78, 1 at 2.87 and 1 at 3.36 Å)", "F3": "1 S at 1.74 Å and 2 K at 2.77 and 2.85 Å"}, "shortest_distances_of_other_pairs_Å": {"K–S": 3.72}, "lowest_mixture_of_other_formulas": [{"formula": "SF6", "space_group": "P-3m1", "share_of_atoms": 0.667, "formation_energy_eV_per_atom": -1.915, "structure_is_from": "the Materials Project"}, {"formula": "KF", "space_group": "Fm-3m", "share_of_atoms": 0.286, "formation_energy_eV_per_atom": -2.929, "structure_is_from": "the Materials Project"}, {"formula": "S", "share_of_atoms": 0.048}], "energy_above_that_mixture_meV_per_atom": -15}, "structure": {"cell": {"a": 9.641, "b": 5.871, "c": 7.379}, "sites": [["K", "4c", 0.1562, 0.25, 0.1494], ["S", "4c", 0.0949, 0.25, 0.651], ["F", "4c", 0.2528, 0.25, 0.7195], ["F", "8d", 0.0715, 0.0369, 0.8179], ["F", "8d", 0.1504, 0.0427, 0.4984]], "relaxed_in": "r²SCAN", "before_relaxation": {"source": "a guess, made by putting other elements into another crystal's structure, and relaxing or resizing it with learned potentials", "space_group": "Pnma", "cell": {"a": 9.564, "b": 5.885, "c": 7.4}, "sites": [["K", "4c", 0.1614, 0.25, 0.149], ["S", "4c", 0.0895, 0.25, 0.6518], ["F", "4c", 0.2475, 0.25, 0.7261], ["F", "8d", 0.0622, 0.0399, 0.818], ["F", "8d", 0.1495, 0.0436, 0.5001]]}}, "notes_on_the_results": {"notes": ["Learned potentials relaxed some other structures of this formula and put them higher, and DFT didn't calculate them, so one may still be lower. The nearest is in space group Pbcm, and is estimated to lie about 15 meV per atom higher.", "The relaxed crystal is itself among the listed phases, one built by analogy with a form of RbSF₅.", "No moments survive from a start with parallel spins.", "The band gap is direct, at Γ."]}, "run_times": {"relaxation_and_ground_state": ["The learned potential PET-MAD, first guess at the structure, which DFT may not use (28 atoms): 16 s on 4 vCPUs (AMD EPYC).", "r²SCAN single point (28 atoms, 24 k-points, spin-polarised): 30 s on 4 vCPUs (Intel Xeon).", "r²SCAN single point (28 atoms, 90 k-points): 12 s on 16 vCPUs (Intel Xeon).", "r²SCAN relaxation (28 atoms, 24 k-points, 8 steps): 13 s on 16 vCPUs (Intel Xeon).", "r²SCAN single point with band energies (28 atoms, 24 k-points, bands at 57 k-points): 15 s on 16 vCPUs (Intel Xeon).", "r²SCAN single point with band energies (28 atoms, 24 k-points, bands at 4 k-points): 16 s on 4 vCPUs (Intel Xeon).", "Together these used 15 vCPU-minutes."]}}